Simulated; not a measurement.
{"formula": "SrMg3In9", "space_group": "C2/m", "property": "optical response and colour of a metal", "method": {"name": "r²SCAN", "program": "dft", "known_error": "In our tests on 21 metals, its reflectance near 633 nm missed the measured one by 4 percentage points in the median, but by 19 to 28 in copper, TiN and AuAl₂, and in an earlier test by 38 in VN."}, "notes": ["The spectrum is that of independent particles, without local fields or spin–orbit coupling. The free electrons' damping isn't calculated, but taken as 0.1 eV. The transitions between bands are smeared by 0.1 eV, and their lifetimes, which would smooth peaks and dips, are left out.", "A reflectance is a flat surface's at normal incidence, and the colour is that of its mirror reflection in daylight. They and ε are means over polarisations. The film is free-standing and has that mean ε, and the sunlight is AM1.5G. The sphere is far smaller than the wavelength, and a value for a range is a mean over photon energy. The dip is the lowest clear local minimum from 390 to 750 nm, and its place is only rough.", "The lowest plasmon is taken as the first energy at which ε₁ rises through zero with an ε₂ under 2, or under 5 if that zero is sharp. The strongest peak of energy loss can lie far higher. Over 8 eV ε₁ often grazes zero, so the plasmon can be many eV wide, and another zero could have counted. Its energy hasn't been tested against measurement."], "structure": {"cell": {"a": 6.211, "b": 15.031, "c": 7.766, "beta": 112.29}, "sites": [["Sr", "2a", 0, 0, 0], ["Mg", "2d", 0, 0.5, 0.5], ["Mg", "4e", 0.25, 0.25, 0], ["In", "2c", 0, 0, 0.5], ["In", "8j", 0.0992, 0.3903, 0.2166], ["In", "8j", 0.1757, 0.1762, 0.3472]], "relaxed_in": "r²SCAN", "starting_structure": "a calculated one from the Alexandria database"}, "values": {"unscreened_plasma_energy_of_free_electrons_eV": 5.91, "least_unscreened_plasma_energy_over_polarisations_eV": 5.54, "polarisation_of_plasmon_and_onset": "in the direction in which the crystal conducts best", "lowest_plasmon_eV": 11.05, "interband_onset_eV": null, "reflectance_percent": {"450 nm": 82, "550 nm": 80, "633 nm": 78, "650 nm": 78}, "permittivity_at_633_nm": {"ε1": -26, "ε2": 26}, "dip_in_reflectance": {"wavelength_nm": 650, "reflectance_percent": 78}, "interband_ε2": {"0.5 eV": 164, "0.75 eV": 99, "1 eV": 59, "1.25 eV": 43, "1.5 eV": 34, "2 eV": 25, "3 eV": 7.5, "5 eV": 1.6}, "plasmonic_quality_−ε1/ε2_at_633_nm": 1.0, "colour_CIELAB": {"L*": 92, "a*": -1, "b*": -2, "C*": 2}, "sunlight_absorbed_by_an_opaque_piece_percent": 18, "daylight_through_a_10_nm_film_percent": 14, "width_of_hyperbolic_range_eV": 0.0, "absorption_of_a_small_sphere_in_water_um2_per_um3": {"400 to 700 nm": 6.9, "700 to 1350 nm": 2.1}, "mean_interband_ε2_from_800_to_2500_nm": 72}, "ground_state": {"method": "r²SCAN", "program": "dft", "energy_above_hull_meV_per_atom": 45, "magnetic_order": "none"}, "notes_on_the_results": {"notes": ["The free electrons' plasma energy is 5.91 eV (6.4 along b, 5.8 at 42° from a and 5.5 at 19° from c). The plasmon is given for light polarised in the direction in which the crystal conducts best. With the transitions between bands, the lowest plasmon lies at 11.05 eV, where that polarisation's ε₁ rises through zero and ε₂, with the free electrons' part, is 0.10.", "For light polarised in the direction in which the crystal conducts best, the ε₂ of the transitions between bands is already over 1 at 0.3 eV, the lowest energy that is looked at, so no onset is given. A clear window, in which it stays under 1 just above the plasmon, is looked for only where the plasmon lies under 5 eV.", "At 633 nm, depending on the polarisation, the reflectance runs from 74 to 82%, a contrast of 8 points.", "The absorption of a small sphere of it in water has no strong, clear peak between 0.5 and 5 eV, but rises to 142 μm² per μm³ by 5 eV. The sphere's plasmon needs ε₁ near −3.5 and a small ε₂."]}, "run_times": {"this_property": ["r²SCAN single point with independent-particle optics (13 atoms, 240 k-points, 180 bands, k·p interpolation between the k-points): 1.8 min on 16 vCPUs (AMD EPYC)."]}}